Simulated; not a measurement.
{"formula": "BaYCo2O5", "space_group": "P1", "property": "a calculation that gave no result", "of": {"calculation": "a metal's optical spectrum", "settings": {"wavelength": 633, "thickness": 10, "windows": true}}, "method": {"name": "a metal's optical spectrum, for the crystal as relaxed in r²SCAN+U (U = 2.3 eV on Co)", "program": "dft"}, "notes": ["The remaining notes are on the crystal's structure and ground state.", "A real form can lie above another if it is made at high pressure or temperature. DFT can also misrank two forms, as r²SCAN puts rutile above anatase, and hcp Co above bcc.", "r²SCAN+U can choose the wrong magnetic order, or give one to a crystal that really has none.", "With a U, an order of the d orbitals can distort a crystal far more than it really does."], "caution": "The crystal's structure or ground state is in some doubt; see the notes after the results.", "structure": {"cell": {"a": 3.903, "b": 7.496, "c": 7.796, "alpha": 89.95, "beta": 89.97, "gamma": 89.89}, "sites": [["Ba", "1a", 0, 0, 0], ["Ba", "1a", 0.0002, 0.0073, 0.4812], ["Y", "1a", 0.9968, 0.509, 0.4912], ["Y", "1a", 0.9981, 0.5087, 0.9909], ["Co", "1a", 0.4921, 0.7408, 0.7401], ["Co", "1a", 0.4979, 0.2564, 0.7413], ["Co", "1a", 0.5003, 0.2772, 0.2392], ["Co", "1a", 0.5017, 0.7428, 0.242], ["O", "1a", 0.496, 0.0104, 0.2414], ["O", "1a", 0.4975, 0.6983, 0.4925], ["O", "1a", 0.4979, 0.3242, 0.497], ["O", "1a", 0.4979, 0.7012, 0.9889], ["O", "1a", 0.4987, 0.327, 0.986], ["O", "1a", 0.5043, 0.0184, 0.7421], ["O", "1a", 0.9965, 0.3211, 0.241], ["O", "1a", 0.9985, 0.3238, 0.7412], ["O", "1a", 0.9979, 0.6949, 0.2409], ["O", "1a", 0.9993, 0.7011, 0.7403]], "relaxed_in": "r²SCAN+U (U = 2.3 eV on Co)", "starting_structure": "a measured one from the Crystallography Open Database"}, "ground_state": {"method": "r²SCAN+U", "program": "dft", "energy_above_hull_meV_per_atom": 33, "magnetic_order": "ferrimagnetic"}, "notes_on_the_results": {"notes": ["It was stopped before it finished.", "The remaining notes are on the crystal's structure and ground state.", "The crystal's structure is within 0.1 Å of space group Pm.", "The crystal's relaxation began in space group Pmma with 18 atoms in the primitive cell, and didn't keep that symmetry.", "Another structure of this formula, one from the Materials Project in space group Pmc2_1, lies 6 meV per atom below the crystal.", "The crystal comes out as a metal with its U, which suits insulators: a U favours moments, and an order of charges or orbitals that would open a gap can be missed."]}, "run_times": {"this_calculation": ["r²SCAN+U single point with independent-particle optics, unfinished (18 atoms, 400 k-points, 113 empty bands, spin-polarised): 20 h on 16 vCPUs (AMD EPYC)."]}}